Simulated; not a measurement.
{"formula": "EuCuSF", "space_group": "P4/nmm", "property": "Mössbauer parameters", "of": {"nucleus": "151Eu"}, "method": {"name": "r²SCAN", "program": "dft", "known_error": "In our tests its isomer shifts missed 26 measured ones by 1.3 mm/s on average, of a range of 14."}, "notes": ["The parameters are for atoms at rest. Velocities are for the γ ray of 21.54 keV. The coupling is eQVzz, for the ground level's tabulated quadrupole moment Q of +903 mb (Stone, IAEA, INDC(NDS)-0833, 2021).", "The isomer shift is against EuF₃, from the density at the nucleus by a straight line that is fitted to the measured shifts of 26 sites. It spreads the shifts of Eu(II) about half as widely again as they are measured. For Eu(III) it has held only in oxides and a fluoride. Beside Cl and Br, r²SCAN left that ion partly divalent, and its shift 4 mm/s too low. We haven't compared this nucleus's calculated couplings with measured ones.", "Spin–orbit coupling is left out, which can move the gradients at and beside Eu. In our tests it moved some heavy elements' by next to nothing, and Bi's in Bi₂Se₃ by over half.", "The gradients are those of the magnetic state, whose order, uneven filling of the orbitals or slight distortion can give a site a gradient or an asymmetry that the structure's symmetry forbids.", "The remaining notes are on the crystal's structure and ground state.", "r²SCAN can make the volume of a compound of divalent Eu 5% too small.", "r²SCAN puts europium's filled 4f states too high, so the real gap may be much wider than r²SCAN's.", "r²SCAN can choose the wrong magnetic order, or give one to a crystal that really has none."], "caution": "The crystal's structure or ground state is in some doubt; see the notes after the results.", "structure": {"origin_choice": 2, "cell": {"a": 3.897, "c": 8.602}, "sites": [["Eu", "2c", 0.25, 0.25, 0.3249], ["Cu", "2a", 0.75, 0.25, 0], ["S", "2c", 0.25, 0.25, 0.8359], ["F", "2b", 0.75, 0.25, 0.5]], "relaxed_in": "r²SCAN", "starting_structure": "a calculated one from the Materials Project"}, "values": {"sites": {"Eu": {"isomer_shift_mm_per_s": -13.3, "quadrupole_coupling_mm_per_s": -0.2, "Vzz_1e21_V_per_m2": -0.161, "asymmetry": 0, "Vzz_axis": "along c"}}}, "ground_state": {"method": "r²SCAN", "program": "dft", "energy_above_hull_meV_per_atom": 61, "magnetic_order": "ferromagnetic", "kind_of_order_is_decided_in_this_method": false}, "notes_on_the_results": {"notes": ["No hyperfine field is given, since in our tests at Eu and Gd its contact part was 3 to 8 times the whole measured field.", "The remaining notes are on the crystal's structure and ground state.", "Going by its formulas, the lowest mixture of competing phases holds more trivalent Eu than the crystal does. r²SCAN binds that ion too weakly, and so puts the crystal too low against that mixture.", "The magnetic order is undecided, since the lowest states are too close to rank with confidence.", "The gap depends on the order: in r²SCAN and on the same k-points, another state, with opposed spins and no net moment, has a gap that is 0.15 eV wider."]}, "run_times": {"this_property": ["r²SCAN single point with electric field gradients (8 atoms, 392 k-points, spin-polarised): 51 s on 4 vCPUs (AMD EPYC)."]}}